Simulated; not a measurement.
{"formula": "RbIBr", "space_group": "I4/mmm", "property": "refractive index and optical absorption", "method": {"name": "r²SCAN+rVV10 by independent particles, moved to HSE06's gap, without excitons, local fields, phonons or spin–orbit coupling", "program": "dft", "known_error": "In our tests on 54 crystals with direct gaps over 1.2 eV, it missed the refractive index measured below the gap by 3% on average, while Abbe numbers were about a quarter too high, and absorption near the edge was often only half the measured."}, "notes": ["Local fields, which are strong in a molecule or a molecular ion, would lower the index most along its bonds, and can halve the birefringence. If p, d or f levels of I form a band edge, spin–orbit coupling mixes them, which can brighten a weak or forbidden transition, though not one that parity forbids, and can shrink the spread between polarisations.", "The onsets share the error of HSE06's gap. In our tests on 150 semiconductors to which it gave 1 to 4 eV, HSE06 missed the measured gap by 0.3 eV on average, and was up to about 1 eV too narrow in ionic ones.", "Coordinates of k are in the reciprocal axes of the conventional cell.", "The remaining notes are on the crystal's structure and ground state.", "The gap of a halide in r²SCAN+rVV10 is typically 25 to 35% too narrow, by our tests.", "With spin–orbit coupling a gap in r²SCAN+rVV10 is usually too narrow, so it needn't be nearer the real one than the gap without."], "caution": "Some of these results are doubtful; see the notes after them.", "structure": {"cell": {"a": 4.667, "c": 23.324}, "sites": [["Rb", "4e", 0, 0, 0.1581], ["I", "4e", 0, 0, 0.4396], ["Br", "4e", 0, 0, 0.3061]], "relaxed_in": "r²SCAN+rVV10", "starting_structure": "a calculated one, made by putting other elements into a structure from the Materials Project or the Crystallography Open Database and relaxing it with the learned potential PET-OMat"}, "values": {"refractive_index_at_long_wavelengths": 2.0, "electronic_permittivity": 4.22, "refractive_index_at_589_nm": 2.19, "refractive_index_at_589_nm_by_polarisation": {"across c": 1.68, "along c": 3.2}, "birefringence_at_long_wavelengths": 1.017, "birefringence_at_589_nm": 1.512, "abbe_number": 5.3, "onset_of_direct_absorption_at_1_per_μm_eV": 2.96, "onset_above_band_gap_eV": 0.16, "onset_of_direct_absorption_at_10_per_μm_eV": 3.04, "direct_absorption_at_589_nm_per_μm": 0, "efficiency_of_an_ideal_solar_cell_0.5_μm_thick_by_direct_absorption_percent": 4.9}, "ground_state": {"method": "r²SCAN+rVV10", "program": "dft", "energy_above_hull_meV_per_atom": 21, "magnetic_order": "none"}, "notes_on_the_results": {"notes": ["Every transition is moved up by 0.64 eV, which makes the least direct gap 2.83 eV, as in HSE06. The band gap in HSE06 is 2.81 eV, and without phonons nothing is absorbed between the two.", "The transition across r²SCAN+rVV10's least direct gap, at the zone-boundary point k = (0, 0, 1), is weak: its Kane energy 2|p|²/m is 0.01 eV, as a mean over polarisations (0.02 across c and 0.00 along c). That is summed over the 2 transitions within about 0.03 eV of the lowest. The first transition at that point whose mean Kane energy is 1 eV or more lies 0.15 eV higher.", "Some polarisation reaches 1 per μm at 2.95 eV, and at 3.42 eV all of them do, a spread of 0.47 eV. By axis, it is first reached at 3.42 eV across c and 2.95 eV along c.", "Up to 10 eV, the mean ε₂, smoothed by 0.1 eV, has peaks of 18 at 3.5 eV and 4.7 at 8.4 eV.", "The mean indices, the absorption, its onsets and the efficiency are from n and k averaged over the three principal polarisations, whose permittivities are the eigenvalues of the complex tensor. The electronic permittivity is the mean of those eigenvalues in the static limit, and so needn't be the mean index squared.", "Sunlight (AM1.5G) offers 3.0 mA/cm² above the band gap of 2.81 eV, of which a film 500 nm thick on a mirror, with no reflection at its front, absorbs 2.1. With only the radiative loss of a perfect absorber with that gap, a film's efficiency would be 4.9%.", "At photon energies where a polarisation has a negative ε₁ and an ε₂ under 0.05, it reflects light and hardly absorbs it, so its k counts as zero in the absorption, the onsets and the efficiency.", "Spin–orbit coupling, which is left out, narrows the least direct gap by 0.27 eV, and may move the onsets by as much. The Abbe number would be lower, with the edge so near to blue light.", "The remaining notes are on the crystal's structure and ground state.", "Learned potentials relaxed some other structures of this formula and put them higher, and DFT didn't calculate them, so one may still be lower."]}, "run_times": {"this_property": ["HSE06 single point with band energies (6 atoms, 49 k-points, bands at 6 k-points): 8 s on 16 vCPUs (AMD EPYC).", "r²SCAN+rVV10 single point with independent-particle optics (6 atoms, 72 k-points, 76 bands, k·p interpolation between the k-points): 34 s on 4 vCPUs (Intel Xeon).", "r²SCAN+rVV10 single point with independent-particle optics (6 atoms, 72 k-points, 1 k-point for the optics, 14 empty bands): 21 s on 4 vCPUs (Intel Xeon).", "Together these used 5.8 vCPU-minutes."]}}